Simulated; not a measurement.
{"formula": "BaMg2As2", "space_group": "P-3m1", "property": "point defect", "of": {"defect": "Li on Mg's site"}, "method": {"name": "HSE06 supercell at one k-point, with the atoms held where r²SCAN+rVV10 left them after a search in PBEsol, and corrected for its size", "program": "VASP 6.6.1, with our DFT code for the band gap and the permittivities, and pydefect 0.10.1 for the correction", "known_error": "Only two deep acceptors' levels were checked, which were 0.06 and 0.13 eV deeper than measured; it binds localised holes less deeply than our study in r²SCAN, by up to 2 eV in the widest gaps."}, "notes": ["Charges from +1 to −1 were calculated, in a supercell of 50 atoms whose images lie 10.9 Å apart. There, at one mean-value k-point, away from Γ, VASP relaxed nine defect structures with PBEsol, and then, with r²SCAN+rVV10, the best at each charge that the defect held. A relaxation stops, often at its first step in the second functional, once it is predicted to gain under 4 meV more in the first or 8 meV in the second, and that gain is counted. One that runs out of steps may have up to 50 meV left. The size correction (after Kumagai and Oba) uses a static permittivity of 13.5 to 15.6 by axis.", "Only the nearest neighbours are listed, so longer bonds may be left out.", "The remaining notes are on the crystal's structure and ground state.", "The gap in r²SCAN+rVV10 is typically 20 to 30% too narrow, by our tests."], "caution": "Some of these results are doubtful; see the notes after them.", "values": {"host_band_gap_eV": 1.67, "stable_charges": [0, -1], "further_charges_may_be_stable": true, "transition_levels": [{"charges": "0/-1", "above_valence_band_eV": null, "below_conduction_band_eV": null}]}, "structure": {"cell": {"a": 4.47, "c": 7.724}, "sites": [["Ba", "1a", 0, 0, 0], ["Mg", "2d", "1/3", "2/3", 0.3772], ["As", "2d", "1/3", "2/3", 0.7265]], "relaxed_in": "r²SCAN+rVV10", "starting_structure": "a calculated one from the Materials Project"}, "ground_state": {"method": "r²SCAN+rVV10", "program": "our DFT code", "energy_above_hull_meV_per_atom": 0, "magnetic_order": "none"}, "notes_on_the_results": {"notes": ["VASP then ran HSE06 on three of the defect's structures and on the perfect cell, with the atoms held. Those are the states that were stable in r²SCAN or might become so, and the hybrid hasn't tested any other charge. The valence-band top is the perfect cell's highest level, moved by r²SCAN's step from its k-point to the true top, and the gap of 1.7 eV is HSE06's by our DFT code.", "A carrier is widely spread in the hybrid. In so small a cell its exchange with itself and the size correction then make its level too deep, so that isn't settled. In our tests such acceptors came out 0.15 to 0.35 eV deeper than measured.", "As the Fermi level rises through the gap, the defect's charge goes from 0 to −1. (0/−1) isn't settled, and came out 0.04 eV above the valence-band top and 1.63 eV below the conduction-band bottom. No positive state was found to be stable in the gap (but no starting structure put a second hole into the first one's distortion).", "Counting from the valence-band top, the study from r²SCAN+rVV10's energies, in the same gap, has (0/−1) at 0.16 eV. That study's energy at a charge of 0 isn't plain r²SCAN's, whose self-interaction tends to spread a carrier. The trapped hole's energy is taken from its orbital, as calculated in the same structure without that carrier.", "At a charge of −1, it has 4 As at 2.72 to 2.75 Å and 3 Mg at 3.12 Å, where Mg had 4 As at 2.70 Å and 3 Mg at 3.20 Å. At a charge of 0, with one unpaired electron and 58% of the atoms' spin on two As, it has 4 As at 2.67 to 2.94 Å and 3 Mg at 3.06 to 3.36 Å, where Mg had 4 As at 2.70 Å and 3 Mg at 3.20 Å.", "At a charge of 0 a carrier has a wide orbital, which in so small a cell gains up to 0.10 eV too much by exchange with itself, so it may be bound that much less."]}, "run_times": {"this_property": ["Our DFT code, r²SCAN single point, 2 runs (5 atoms): 5 s (75 k-points) and 10 s (375 k-points) on 4 vCPUs (AMD EPYC).", "Our DFT code, r²SCAN single point with band energies, 4 runs (5 atoms): from 6 s (75 k-points, bands at 12 k-points) to 11 s (75 k-points, bands at 68 k-points) on 4 vCPUs (AMD EPYC), summing to 33 s.", "Our DFT code, HSE06 single point with band energies (5 atoms, 144 k-points, bands at 1 k-point): 24 s on 16 vCPUs (AMD EPYC).", "Our DFT code, r²SCAN DFPT Γ-point phonons, permittivity and Born charges with their ground state (5 atoms, 144 k-points, 320-point k-mesh for the density and further k-points of its own for the field's response): 25 s on 16 vCPUs (AMD EPYC).", "pydefect, finite-size charge corrections, 13 runs: 1 to 3 s each on 4 vCPUs, summing to 31 s.", "Its runs, timed or not, include those on the perfect crystal, and the semilocal search for the defect's structures."]}}